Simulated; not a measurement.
{"material": "amorphous SiO₂/largely crystalline HfO₂ with an oxide layer of 75% Sr and 25% Te", "family": "dipole layers between amorphous silica and largely crystalline hafnia", "design": {"dopant": "Te", "codopant": "Sr", "share": 75}, "added_cations_1e14_per_cm2": {"Sr": 5.44, "Te": 1.81}, "method": "Learned potentials made this structure. NEP89 quenched the two films, and PET-MAD relaxed them, and then, with every mass set to 25 u, melted the middle of the stack at 5000 K, held it at 3200 K for 4.5 ps, cooled it to 1400 K in 9 ps and then to 100 K, and relaxed it. r²SCAN at 500 eV (PAW, Γ point, dipole correction) then relaxed it for up to 12 steps, towards 0.12 eV/Å. Atoms tagged 0 stayed where the potentials put them, and those tagged 2 moved as one body. The undoped stacks' and crystalline oxides' values were calculated beforehand in the DFT code, with the same PAW files. A threshold shift is the vacuum step of a blank, which is the same stack with a layer of HfO₂, less this stack's.", "check_against_measurements": "This method missed its check: for six elements, differences between mean shifts were 0.32 V off, where 0.25 was allowed and predicting no change gives 0.44. That supports a large change's direction, and not its size. The other quantities are unchecked. Measured with Sr alone, in other stacks: the most negative of five caps of unknown dose (Kirsch et al., Applied Physics Letters, 2008), whose shifts were 0.25 to 0.6 V in size (Sivasubramani et al., VLSI Symposium 2007). No measured shift was compared for Te.", "limits": "There is no silicon channel, gate metal or fixed charge, and the layer was put at the interface by hand. The potentials have no explicit long-range electrostatics. PET-MAD's energies favour large dipoles more than r²SCAN's do, so it probably exaggerates differences between layers. The slab's free faces can set its gap. The melt's height is fixed by an assumed volume for each oxide, which the added thickness mostly repeats.", "note": "This is one small glass. Its step scatters from glass to glass by 0.6 to 1.2 V, depending on the layer, so only the mean of many is a prediction. A state's shares are as the DFT code divides it among the atoms, and another division would give other shares.", "zero_of_the_shifts": "The blank only adds HfO₂ to HfO₂, which should shift nothing, yet its vacuum step lies 0.26 ± 0.05 V from that of the stack with no layer, for an unknown cause. So the zero of these shifts is unsure by about that much, and those from the blank were mostly more negative than the measured ones.", "threshold_shift_of_all_cells_V": {"mean": -1.175, "standard_error": 0.09, "cells": 128, "mean_from_the_stack_with_no_layer": -0.911}, "r2SCAN": {"vacuum_step_hafnia_less_silica_eV": -0.162, "slab_gap_eV": 3.307, "highest_filled_state_shares": {"O": 0.94, "Si": 0.0, "Hf": 0.05, "Sr": 0.01, "Te": 0.0}, "lowest_empty_state_shares": {"O": 0.46, "Si": 0.05, "Hf": 0.0, "Sr": 0.04, "Te": 0.44}, "threshold_shift_V": -0.804, "largest_force_left_eV_per_angstrom": 0.075, "dopants": {"Sr": {"effective_coordination_number": 4.68, "oxygen_bond_angstrom": 2.49, "share_of_its_oxygens_on_Si": 0.46, "share_of_its_oxygens_on_Hf": 0.54}, "Te": {"effective_coordination_number": 3.64, "oxygen_bond_angstrom": 1.961, "share_of_its_oxygens_on_Si": 0.71, "share_of_its_oxygens_on_Hf": 0.14}}, "Si_O_Si_bridges": 41, "oxygens_on_one_Si": 14, "O_O_bonds": 0}, "HSE06_on_that_structure": {"vacuum_step_hafnia_less_silica_eV": -0.269, "slab_gap_eV": 4.368}, "structure_from_the_learned_potentials": {"cell_angstrom": [10.5, 10.5, 29.0], "elements": "O Si Si Si O O O Si O O O O O O O Si O O Si Si O O Si O O Si O O Si O Si O Si O Si O O O Si O O O O O Si Si O O O Si O O O O Si O O Si O O O O O Si O Si O Si Si Si O O O O Hf O O O Hf Hf O Hf O Hf Hf O O Hf O O O O Hf O O O O Hf Hf O O O Hf O O Hf O O O O Hf O Hf Hf O O Hf Hf Hf O O O O O O O O O Hf O O Hf Hf Hf Hf O O O O Hf O O O O Sr O O Te Te O O O Sr O Sr Sr O O Sr O Sr O", "tags": "000101011001010100111011011100010111100000010000100101010111101011000101121212111112222212121112122222221121222112121211212212111121221211222111111111111111111111", "positions_angstrom": [[7.743, 0.365, 5.604], [9.655, 6.299, 8.223], [7.18, 1.645, 6.48], [9.504, 6.33, 11.385], [1.966, 5.513, 5.807], [2.297, 3.518, 9.574], [10.245, 7.582, 7.438], [2.707, 8.861, 10.216], [4.32, 8.979, 10.391], [6.762, 8.245, 5.41], [7.498, 1.3, 8.057], [1.818, 9.474, 11.45], [8.402, 5.485, 7.573], [5.798, 6.149, 14.481], [0.429, 5.288, 8.145], [0.574, 8.871, 12.427], [3.124, 0.401, 6.831], [3.268, 7.054, 7.569], [6.366, 4.648, 14.897], [2.768, 3.376, 12.063], [4.345, 2.997, 11.771], [9.973, 4.476, 5.853], [3.431, 6.236, 11.03], [1.087, 8.796, 13.92], [5.882, 6.712, 7.397], [9.146, 3.259, 11.19], [7.656, 3.501, 10.735], [7.087, 10.063, 10.18], [1.796, 0.036, 7.701], [5.55, 1.588, 6.28], [4.544, 6.226, 8.156], [0.154, 7.362, 11.918], [3.195, 3.532, 8.247], [9.273, 6.588, 9.771], [8.894, 0.544, 12.987], [9.878, 9.976, 12.228], [7.342, 10.409, 12.775], [1.057, 1.199, 8.595], [6.973, 10.341, 8.606], [4.412, 6.795, 5.271], [4.245, 4.676, 7.773], [9.366, 8.758, 5.419], [4.045, 2.17, 8.356], [2.516, 3.458, 13.666], [7.913, 9.271, 5.999], [8.308, 4.665, 6.176], [7.144, 5.593, 5.372], [2.264, 9.379, 8.746], [10.151, 2.737, 10.006], [2.872, 6.86, 5.991], [5.365, 10.351, 8.248], [4.608, 6.112, 9.814], [7.734, 9.245, 7.648], [2.658, 4.926, 11.539], [6.051, 6.814, 5.786], [9.151, 2.072, 12.365], [7.751, 3.126, 6.15], [4.378, 6.823, 14.014], [8.537, 9.678, 17.993], [3.105, 5.962, 14.588], [7.866, 4.58, 15.489], [1.903, 3.441, 7.235], [9.849, 4.722, 11.659], [0.908, 4.65, 6.712], [8.986, 0.692, 14.57], [2.213, 4.574, 14.877], [0.64, 10.018, 6.73], [0.274, 8.526, 6.239], [4.538, 0.976, 7.398], [1.186, 2.318, 9.857], [1.712, 7.989, 5.601], [4.352, 6.672, 12.318], [4.452, 8.386, 14.348], [2.324, 5.946, 21.908], [10.001, 2.415, 19.587], [10.297, 2.45, 21.701], [6.1, 9.162, 17.998], [2.324, 9.446, 21.911], [4.889, 2.7, 19.659], [5.096, 6.028, 19.631], [6.027, 2.786, 18.08], [10.225, 6.023, 19.514], [8.896, 5.827, 17.891], [3.79, 9.445, 23.308], [6.454, 0.702, 22.206], [7.57, 2.453, 21.909], [5.042, 5.951, 21.724], [6.454, 7.7, 22.207], [3.323, 10.027, 18.795], [5.085, 0.699, 23.681], [3.75, 4.472, 19.425], [7.9, 4.202, 23.725], [10.031, 9.513, 19.505], [8.836, 0.774, 19.866], [0.993, 4.091, 20.041], [7.567, 9.451, 21.912], [1.15, 5.77, 18.031], [3.79, 2.444, 23.308], [9.047, 2.45, 23.289], [10.339, 7.7, 23.656], [7.899, 0.703, 23.724], [10.295, 5.949, 21.701], [3.789, 5.945, 23.306], [5.042, 9.45, 21.725], [0.92, 7.737, 20.017], [1.991, 0.72, 17.989], [2.642, 7.694, 23.725], [8.997, 7.718, 19.531], [2.642, 4.195, 23.724], [5.085, 7.696, 23.682], [1.21, 0.695, 22.189], [6.285, 4.219, 20.095], [4.644, 2.125, 16.385], [1.21, 4.195, 22.187], [3.469, 2.242, 18.31], [2.642, 0.694, 23.729], [7.612, 4.301, 18.304], [9.047, 5.949, 23.289], [2.105, 4.055, 18.259], [2.725, 3.917, 16.287], [10.34, 4.197, 23.657], [1.785, 2.184, 11.446], [10.337, 0.7, 23.657], [5.085, 4.198, 23.683], [6.277, 7.662, 20.154], [5.043, 2.452, 21.726], [5.927, 0.739, 19.896], [6.318, 5.959, 18.055], [4.917, 9.215, 19.566], [6.181, 0.872, 16.563], [2.325, 2.444, 21.911], [7.655, 7.687, 17.953], [1.209, 7.696, 22.187], [9.046, 9.449, 23.289], [7.312, 0.719, 18.284], [7.569, 5.95, 21.91], [8.557, 2.44, 17.878], [8.953, 4.198, 19.801], [7.9, 7.7, 23.723], [6.454, 4.201, 22.207], [10.295, 9.45, 21.701], [0.768, 2.492, 17.894], [0.96, 0.79, 19.991], [3.872, 7.475, 19.199], [2.952, 10.33, 13.948], [2.948, 0.842, 16.191], [5.321, 3.904, 15.831], [5.919, 9.369, 11.565], [5.787, 2.111, 12.73], [0.689, 9.716, 17.841], [4.844, 1.633, 14.299], [0.634, 4.806, 14.947], [6.478, 5.341, 11.401], [7.981, 7.787, 16.062], [9.402, 6.501, 14.691], [2.177, 7.88, 17.677], [8.206, 6.662, 12.262], [6.303, 3.931, 13.407], [6.765, 9.561, 15.159], [4.816, 0.294, 12.086], [9.665, 2.792, 15.597], [2.403, 7.257, 10.369]]}, "structure_after_r2SCAN": {"cell_angstrom": [10.5, 10.5, 29.0], "elements": "O Si Si Si O O O Si O O O O O O O Si O O Si Si O O Si O O Si O O Si O Si O Si O Si O O O Si O O O O O Si Si O O O Si O O O O Si O O Si O O O O O Si O Si O Si Si Si O O O O Hf O O O Hf Hf O Hf O Hf Hf O O Hf O O O O Hf O O O O Hf Hf O O O Hf O O Hf O O O O Hf O Hf Hf O O Hf Hf Hf O O O O O O O O O Hf O O Hf Hf Hf Hf O O O O Hf O O O O Sr O O Te Te O O O Sr O Sr Sr O O Sr O Sr O", "tags": "000101011001010100111011011100010111100000010000100101010111101011000101121212111112222212121112122222221121222112121211212212111121221211222111111111111111111111", "positions_angstrom": [[7.743, 0.365, 5.604], [9.655, 6.299, 8.223], [7.18, 1.645, 6.48], [9.564, 6.406, 11.384], [1.966, 5.513, 5.807], [2.308, 3.528, 9.572], [10.245, 7.582, 7.438], [2.715, 8.918, 10.22], [4.323, 9.031, 10.397], [6.762, 8.245, 5.41], [7.498, 1.3, 8.057], [1.832, 9.575, 11.428], [8.402, 5.485, 7.573], [5.811, 6.366, 14.258], [0.429, 5.288, 8.145], [0.558, 8.992, 12.386], [3.124, 0.401, 6.831], [3.268, 7.054, 7.569], [6.348, 4.88, 14.751], [2.759, 3.491, 11.97], [4.37, 3.245, 11.693], [9.973, 4.476, 5.853], [3.394, 6.304, 10.971], [1.048, 8.962, 13.888], [5.882, 6.712, 7.397], [9.154, 3.392, 11.094], [7.694, 3.714, 10.591], [7.107, 10.01, 10.159], [1.796, 0.036, 7.701], [5.55, 1.588, 6.28], [4.544, 6.226, 8.156], [0.199, 7.482, 11.856], [3.195, 3.532, 8.247], [9.273, 6.633, 9.759], [8.895, 0.678, 12.903], [9.859, 10.087, 12.138], [7.322, 10.596, 12.708], [1.057, 1.199, 8.595], [6.973, 10.341, 8.606], [4.412, 6.795, 5.271], [4.245, 4.676, 7.773], [9.366, 8.758, 5.419], [4.045, 2.17, 8.356], [2.498, 3.585, 13.564], [7.913, 9.271, 5.999], [8.308, 4.665, 6.176], [7.144, 5.593, 5.372], [2.264, 9.379, 8.746], [10.173, 2.807, 9.945], [2.872, 6.86, 5.991], [5.365, 10.351, 8.248], [4.586, 6.151, 9.788], [7.734, 9.245, 7.648], [2.565, 5.033, 11.457], [6.051, 6.814, 5.786], [9.111, 2.193, 12.242], [7.751, 3.126, 6.15], [4.348, 7.009, 13.866], [8.6, 10.045, 17.772], [3.068, 6.164, 14.416], [7.734, 4.829, 15.599], [1.903, 3.441, 7.235], [9.922, 4.8, 11.593], [0.908, 4.65, 6.712], [9.056, 0.873, 14.466], [2.173, 4.781, 14.692], [0.64, 10.018, 6.73], [0.274, 8.526, 6.239], [4.538, 0.976, 7.398], [1.187, 2.328, 9.846], [1.712, 7.989, 5.601], [4.335, 6.779, 12.204], [4.379, 8.586, 14.155], [2.431, 6.382, 21.614], [10.037, 2.838, 19.319], [10.404, 2.886, 21.407], [6.132, 9.586, 17.687], [2.432, 9.882, 21.617], [4.995, 3.144, 19.368], [5.181, 6.437, 19.352], [6.035, 3.287, 17.737], [10.307, 6.438, 19.213], [8.991, 6.312, 17.554], [3.897, 9.881, 23.014], [6.562, 1.138, 21.912], [7.677, 2.889, 21.615], [5.149, 6.387, 21.43], [6.562, 8.136, 21.913], [3.375, 10.411, 18.538], [5.192, 1.135, 23.387], [3.838, 4.897, 19.124], [8.008, 4.638, 23.431], [10.114, 9.899, 19.253], [8.914, 1.179, 19.614], [1.063, 4.516, 19.772], [7.674, 9.888, 21.617], [1.236, 6.164, 17.732], [3.897, 2.88, 23.014], [9.154, 2.886, 22.995], [10.446, 8.136, 23.362], [8.006, 1.139, 23.43], [10.402, 6.385, 21.407], [3.896, 6.381, 23.012], [5.149, 9.886, 21.431], [1.018, 8.164, 19.709], [2.02, 1.105, 17.776], [2.749, 8.13, 23.43], [9.076, 8.108, 19.315], [2.749, 4.631, 23.43], [5.192, 8.132, 23.387], [1.317, 1.131, 21.895], [6.389, 4.651, 19.796], [4.654, 2.438, 16.188], [1.317, 4.631, 21.892], [3.514, 2.603, 18.114], [2.749, 1.131, 23.435], [7.674, 4.737, 17.894], [9.154, 6.385, 22.995], [2.163, 4.442, 18.038], [2.685, 4.16, 16.094], [10.448, 4.633, 23.363], [1.814, 2.21, 11.426], [10.445, 1.136, 23.363], [5.192, 4.635, 23.388], [6.388, 8.09, 19.834], [5.15, 2.888, 21.431], [6.013, 1.174, 19.593], [6.368, 6.374, 17.749], [4.984, 9.636, 19.285], [6.277, 1.306, 16.332], [2.432, 2.88, 21.616], [7.693, 8.097, 17.764], [1.316, 8.132, 21.892], [9.153, 9.886, 22.995], [7.417, 1.106, 18.03], [7.676, 6.386, 21.615], [8.596, 2.81, 17.62], [9.045, 4.644, 19.416], [8.007, 8.136, 23.429], [6.562, 4.637, 21.913], [10.402, 9.886, 21.407], [0.799, 2.877, 17.651], [1.042, 1.199, 19.719], [3.977, 7.89, 18.903], [2.885, 10.605, 13.777], [2.994, 1.149, 15.966], [5.12, 4.204, 15.473], [5.889, 9.509, 11.575], [5.841, 2.309, 12.563], [0.739, 10.101, 17.57], [4.915, 1.806, 14.105], [0.595, 5.011, 14.716], [6.528, 5.552, 11.364], [7.909, 8.17, 15.85], [9.455, 6.828, 14.776], [2.264, 8.288, 17.404], [8.295, 6.743, 12.294], [6.564, 4.06, 13.325], [6.573, 9.843, 15.066], [4.826, 0.506, 11.886], [9.697, 3.0, 15.389], [2.375, 7.33, 10.314]]}, "run_times": ["melt and quench of 2 cells with the learned potential PET-MAD, 64 runs (162 atoms): 2,706 to 5,179 s each on 4 vCPUs (AMD EPYC, Intel Xeon).", "r²SCAN relaxation, 128 runs (162 atoms): 121 to 1,333 s each on 16 vCPUs (AMD EPYC, Intel Xeon).", "HSE06 single point, 4 runs (162 atoms): 609 to 1,243 s each on 16 vCPUs (AMD EPYC, Intel Xeon)."]}